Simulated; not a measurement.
{"formula": "FeCo8Ir2", "space_group": "C2/m", "property": "Bader charges", "method": {"name": "r²SCAN, with Bader's analysis of the density", "program": "our DFT code", "known_error": "In our tests on over 100 crystals, our DFT code's and VASP's mean charges of an element differed by 0.01 e in the median, and by about 0.3 e at most, in perchlorates, where our DFT code's match a calculation with all the electrons."}, "notes": ["Sites are numbered by element in the order of the structure's list, and are given only where an element's atoms differ by 0.05 e or more.", "A Bader charge is not an oxidation state: in a salt it's usually smaller, and in an alloy it also counts how the atoms share the space.", "Our own script averages the atoms' charges, and gives any maximum of the density on a bond between two like atoms of a non-metal or metalloid to those atoms.", "Electrons between the atoms, as in an electride, count as an atom's unless the density has a maximum there.", "The values leave out spin–orbit coupling.", "The remaining notes are on the crystal's structure and ground state.", "r²SCAN puts the magnetic metals Cr, Fe and Co too low in energy beside many of their compounds, so one that has been made can seem unstable, most of all where that element is among its competing phases.", "r²SCAN can give a metal moments that are too large, or that the real one lacks, and can choose the wrong order."], "values": {"mean_charges_e": {"Fe": 0.31, "Co": 0.13, "Ir": -0.67}, "charges_of_unlike_sites_e": {"Co1": 0.15, "Co2": 0.18, "Co3": 0.14, "Co4": 0.04}, "mean_basin_volumes_Å3": {"Fe": 10.9, "Co": 10.7, "Ir": 16.3}}, "structure": {"cell": {"a": 12.96, "b": 3.623, "c": 5.718, "beta": 105.81}, "sites": [["Fe", "2a", 0, 0, 0], ["Co", "4i", 0.0865, 0, 0.4563], ["Co", "4i", 0.179, 0, 0.91], ["Co", "4i", 0.3673, 0, 0.8261], ["Co", "4i", 0.4558, 0, 0.2765], ["Ir", "4i", 0.2741, 0, 0.3546]], "relaxed_in": "r²SCAN", "starting_structure": "a calculated one from the Alexandria database"}, "ground_state": {"method": "r²SCAN", "program": "our DFT code", "energy_above_hull_meV_per_atom": 64, "magnetic_order": "ferromagnetic"}, "run_times": {"this_property": ["Our DFT code, r²SCAN single point with Bader charges (11 atoms, 800 k-points, spin-polarised): 2.4 min on 16 vCPUs (Intel Xeon)."]}}